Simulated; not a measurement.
{"property": "migration barrier, by several methods", "host": "SiO2", "host_structure": "α-quartz", "defect": "interstitial Zn", "charge": 0, "unpaired_electrons": 0, "definition": "The highest point of the lowest path that was found on which the guest can travel without end in at least one direction, counted from the defect's lowest form (a form is a relaxed local minimum), at a fixed charge and spin. As for diffusion in equilibrium, the path needn't pass through that form, though a guest that starts there has to get out of it first. The guest may take a host atom's site while that atom stays beside it (within 3.3 Å for the lowest form, unless the path has a lower one, and about 4.7 Å on the way, or 0.3 Å more in the larger cell). It leaves out the energy to form the defect, and any trapping at others. That path is r²SCAN's, for travel along [0 0 1]. A rough first look in r²SCAN tried the charges +2 and 0. This one was taken as the lowest of those over part of the gap. It needn't be the stable one at a given Fermi level.", "in_every_method": "The structures are r²SCAN's, in fixed supercells on the host's r²SCAN lattice, and the other methods' values are at those. A method shares the doubts of those that it builds on. There is no zero-point, thermal or spin–orbit term, and the two functionals have no added dispersion term. The values are for supercells with no spin polarisation, and a state with opposite moments on two parts of the defect can be lower.", "check_against_measurements": "The only measured barriers of interstitials in oxides were of H, Li and He in TiO₂, SnO₂ and In₂O₃. The methods agreed far better with each other than with those. The search can miss a lower form or path, which no later method would mend, and a measured barrier can include trapping or be along a harder direction.", "methods": [{"method": "r²SCAN", "program": "dft", "how": "Plane-wave PAW DFT, on the host's r²SCAN lattice, with the supercell fixed and all atoms free. Forms were relaxed from many starts and joined by climbing-image elastic bands, in r²SCAN at 420 eV, in 72 sites with one mean-value k-point. The search then went on from its low forms and hops in 243 sites with the Γ point. In all it took 104 relaxations and 99 bands in r²SCAN. r²SCAN's barrier is from single points on the deciding structures, at 520 eV with one mean-value k-point. Those runs were made earlier, and aren't among the times below.", "known_error": "It missed 5 measured barriers in oxides by 0.42 eV on average (at worst 1.16 too low).", "barrier_eV": 0.1}, {"method": "HSE06", "program": "dft", "how": "r²SCAN's value, plus the change from r²SCAN to HSE06 in self-consistent single points, in 72 sites at 520 eV with one mean-value k-point.", "known_error": "It missed 5 measured barriers in oxides by 0.44 eV on average (at worst 1.17 too low).", "barrier_eV": 0.08}, {"method": "RPA+ on r²SCAN's orbitals", "program": "dft", "how": "r²SCAN's value, plus the change from r²SCAN to exact exchange with random-phase correlation and a local short-range correction, evaluated once on r²SCAN's orbitals. That is for the whole cell of 72 sites at 500 eV, without the cores' correlation, at the one k-point (½, ½, 0).", "known_error": "It missed 5 measured barriers in oxides by 0.47 eV on average (at worst 1.16 too low). Another k-point moved its change by up to 0.24 eV in a test with a small gap, and by 0.03 or less in four others.", "barrier_eV": 0.07, "each_run_with_its_scf": ["6.3 minutes on 32 vCPUs, with 14 GiB", "7.2 minutes on 32 vCPUs, with 14 GiB"]}, {"method": "RPA+ on HSE06's orbitals", "program": "dft", "how": "HSE06's value, plus the change from HSE06 to exact exchange with random-phase correlation and a local short-range correction, evaluated once on HSE06's orbitals. That is for the whole cell of 72 sites at 500 eV, without the cores' correlation, at the one k-point (½, ½, 0).", "known_error": "It missed 5 measured barriers in oxides by 0.47 eV on average (at worst 1.16 too low). Other k-points moved its change by up to 0.05 eV in five hops in Si and Ge.", "barrier_eV": 0.08, "each_run_with_its_scf": ["8.3 minutes on 32 vCPUs, with 18 GiB", "8.2 minutes on 32 vCPUs, with 18 GiB"]}, {"method": "CCSD(T) embedded in RPA+", "program": "dft", "how": "The value in RPA+ on HSE06's orbitals, plus the change when coupled cluster with singles, doubles and perturbative triples replaces it for 60 electrons on and around 1 Zn, 6 O and 1 Si, in the same cell and at the same k-point. It keeps about 8 to 11 virtual natural orbitals for each occupied one, with an MP2 correction for more. The rest of the crystal stays in RPA+.", "known_error": "It missed 5 measured barriers in oxides by 0.46 eV on average (at worst 1.13 too low). A larger region or more virtual orbitals moved it by up to 0.03 eV in five simple closed-shell hops.", "barrier_eV": 0.07, "each_run_with_its_scf_and_rpa": ["29.6 minutes on 32 vCPUs, with 41 GiB", "25.9 minutes on 32 vCPUs, with 40 GiB"]}], "warnings_in_those_runs": {"correlation_precision": "With these settings, the correlated method runs partly below double precision."}, "structures": {"about": "r²SCAN's places in the smaller cell, in Å, of the atoms near the change, at the minimum and then at the saddle, where like atoms are paired by nearness. The saddle needn't lie beside the minimum, so the arrows needn't show a single hop, and an atom's periodic image may be nearer to the guest than the place that is shown. A star marks CCSD(T)'s region.", "unit_cell_ang": [[4.921, 0.0, 0.0], [-2.46, 4.262, 0.0], [0.0, 0.0, 5.416]], "supercell_ang": [[9.842, 0.0, 0.0], [-4.921, 8.523, 0.0], [0.0, 0.0, 10.833]], "atoms": ["Zn* 0.00 0.00 0.00 → -0.19 -0.49 -0.73", "O* 1.78 -1.04 -0.66 → 2.01 -1.16 -0.78", "O* 1.78 1.05 0.68 → 1.69 1.09 0.54", "Si* -2.40 0.01 0.01 → -2.62 0.07 0.03", "O* -2.15 0.82 -1.49 → -2.17 1.11 -1.17", "O* -2.14 -0.80 1.52 → -1.89 -0.57 1.39", "O* 0.48 -1.71 -2.87 → 0.61 -1.87 -2.96", "O* 0.28 1.56 -2.38 → 0.21 1.72 -2.35", "Si 2.85 0.00 0.01 → 2.80 0.03 0.00", "Si 1.54 -2.24 -1.78 → 1.67 -2.37 -1.82", "O 0.30 -1.55 2.41 → 0.41 -1.51 2.40", "O -0.98 -3.09 0.72 → -0.93 -3.03 0.72", "Si -1.20 -2.02 1.93 → -1.08 -1.89 1.86", "Si -1.21 2.04 -1.91 → -1.24 2.24 -1.81", "O -1.99 -2.50 -2.45 → -1.92 -2.49 -2.45", "Si 1.54 2.25 1.80 → 1.49 2.18 1.73", "Si -0.97 -1.95 -3.57 → -0.89 -1.97 -3.58"]}, "run_times": ["r²SCAN single point, in the DFT code, 2 runs (73 atoms): 8 s each on 16 vCPUs (AMD EPYC).", "HSE06 single point, in the DFT code, 2 runs (73 atoms): 24 to 25 s each on 16 vCPUs (AMD EPYC).", "RPA+ single point on r²SCAN's orbitals, in the DFT code, 2 runs (73 atoms): 383 to 433 s each on 32 vCPUs (AMD EPYC).", "RPA+ single point on HSE06's orbitals, in the DFT code, 2 runs (73 atoms): 493 to 497 s each on 32 vCPUs (AMD EPYC).", "CCSD(T) within RPA+ single point on HSE06's orbitals, in the DFT code, 2 runs (73 atoms): 1,559 to 1,776 s each on 32 vCPUs (AMD EPYC)."]}